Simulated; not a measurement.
{"film": "RuAl", "face": "RuAl(110)", "precursor": "RuF5", "co_reactants": ["Al(CH3)2Cl", "H2"], "about": "A calculated cycle of thermal atomic layer deposition (ALD), in growth on one face of the film itself, so it says nothing of nucleation on another material. Its values are calculated, and use a measurement only where they say so. The precursor and the process may never have been tried, and volatility wasn't calculated. * marks an adsorbed species, (g) a gas and (s) a solid. Formulas show which atoms are joined, and no multiple bonds.", "caveat": "In rev-vdW-DF2's tests of this slab with Cl, CO and an adatom, a finer k-mesh than the energies' moved an energy of adsorption by up to 0.007 eV (0.4%), a wider cell (where the site was the same) by 0.01 eV (0.6%), and more held layers by 0.05 eV (2.7%), where the percentages are of those energies' mean size. The clean slab has no moment in rev-vdW-DF2, but r²SCAN+rVV10 has a magnetic state that is 1 meV an atom lower, which isn't used.", "series": ["Thermal ALD on RuAl(110) with Al(CH3)2Cl and then H2, in which the metal's precursor changes", "Thermal ALD on RuAl(110) from RuF5, in which the co-reactant changes", "Thermal ALD from RuF5 and Al(CH3)2Cl and then H2, in which the film or its face changes"], "conditions": "RuF5 at 10 Pa for 2 s, then Al(CH3)2Cl at 100 Pa for 10 s, then H2 at 100 Pa for 10 s, each followed by 5 s in vacuum. Single RuF5 units are in equilibrium with larger molecules, which are taken to land as such units with no barrier. Single Al(CH3)2Cl units are in equilibrium with larger molecules, which are taken to land as such units with no barrier.", "method": {"slab": "The slab was cut from the crystal at rev-vdW-DF2's lattice (a = 2.993 Å), and is 6.3 Å thick, with its lowest 50% of atoms held and Al and Ru outermost. In rev-vdW-DF2 its surface energy is 42% above that of the lowest face that was tried, (100), at chemical potentials midway between those of the film's equilibria with its two neighbouring solids.", "dft": "Plane-wave PAW DFT in our DFT code. Each adsorbed fragment and each step was calculated alone on a slab about 11 to 14 Å wide. Learned potentials proposed poses and paths, and rev-vdW-DF2 gave the structures and the adsorbates' harmonic vibrations. r²SCAN+rVV10, optB88-vdW and RPBE are single points on those. optB88-vdW is close kin to rev-vdW-DF2, so their agreement shows little. RPBE has no dispersion, and can leave a molecule unbound on those structures, which acts as a false barrier to its landing, so its kinetics means little for bulky precursors. r²SCAN+rVV10 would make this slab a magnet, so for states with a moment it ran without spin, and rev-vdW-DF2's change with spin was added. ", "network": "The steps were listed by rule: the loss of each ligand, the scissions of small fragments, chosen transfers of H and of ligands, and the ways to volatile products. A step outside that list may be faster. A metal complex or silane that any of our cycles doses is taken only in the pose in which it lands, even where a step makes it on the face. Some have a form that is lower by 0.2 to about 2 eV, so such a step can be far too slow. No step here joins C* to C2*, which can matter. The co-reactant by itself runs on all this cycle's steps, which depend on the precursor's ligands, so its own deposit, and whether growth counts as self-limited, can differ greatly between cycles on one face.", "rates": "Harmonic transition-state theory, on the adsorbates' own modes less a saddle's lowest, with those under 50 cm⁻¹ raised to that, and ideal gases with their full entropy. There's no tunnelling, and equivalent paths count once. Diffusion and a molecule's landing in its adsorbed state are assumed to have no barrier. An atom joins or leaves a solid, with no barrier, as a bare adatom. On a flat face a lone one usually lies well above the solid, so the last ligand may leave more easily at a real step or island. A metal atom can also do so with one of the face's O, as at a kink, and in a further run with one halogen. Either can give etching, which may or may not be real. Where DFT's layers of a compound film's own elements, or of Al or Zn, gather into islands, atoms also pass straight between those and the solids, which can speed etching as well as growth, though a step's values are a lone adatom's. Other atoms first have to leave theirs.", "simulation": "Our own mean-field rate equations, with 15 sites a nm² and nothing fitted to measurements, ran from the clean face for up to 100 cycles. Residues can go on building up for thousands, so even a growth that isn't marked as still changing may later fall, or stop. By-products never return, one with a metal, Si or B but no C or H leaves no faster than its vapour pressure in that functional allows (where it isn't also a reactant, and the calculated solids and 100 Pa of O2 can make it up; RPBE's is often many powers of ten above the others', and can give false etching), and the face keeps its structure. In a cycle, residues stay on top and block the face, and a solid that their chemical potentials favour is only noted. The precursor was also run by itself, on the steps that all its cycles on this face share, and once more with its metal's carbides, nitrides, oxides and phosphides free to grow and one atomic layer of the film within reach. Any carbon of its own can also become graphite, with no barrier, in a third such run, and in no other. In those three its own O, and its N except on a nitride, are crowded as its other fragments are. No other solid has a surface of its own, so the model can miss the growth of an oxide that ends a real window. The cycles ended sooner only where they repeated exactly, or were very slow to integrate. Any others are marked as still changing if their deposit varied by over 5% plus 0.005 atoms a nm² in the last 30, unless they swing. A swing's mean can depend on the time steps. The metal and each calculated compound of the film's two elements can grow, with no barrier to nucleation or to mixing, though a bare metal atom reaches a compound only through its pure solid, and one atomic layer of the earlier film can react in each cycle, or in the whole of a reactant's run by itself. Many windows rest on that depth. Bare foreign adatoms that are under 1e-20 a site name no solid, unless the face also holds islands of them, or bare carbon chains. A gas whose solids weren't calculated is assumed to have another halide's vapour pressure: RuCl3 takes RuI3's, RuF3 takes RhF3's and RuF4 takes RhF4's. In rev-vdW-DF2 at 300 °C, 37 pairs of one metal's like chlorides, bromides and iodides, of which at least one was under 100 Pa, differed by a mean 0.8 powers of ten (6% of the free energy of vaporisation), and Mo's and Rh's fluorides by up to 4.", "crowding": "A fragment's binding weakens as in DFT's layers of it, or of one with the same two or more atoms other than H, and steeply beyond the densest, which a small cell can make too sharp for a large ligand. Any other, and NH3, is raised by the layer's spreading pressure times its van der Waals footprint, and if it's volatile by at most its binding. Any attraction in DFT's layers is left out, unless single atoms gather into islands. A gas with a calculated vapour pressure counts as volatile above 1e-4 Pa, a sharp switch that can itself start or stop the growth. Only this cycle's own layers lend their curves, so another cycle on this face may crowd the same fragment differently. A molecule that may lie on top of the layer takes almost no room, so one that evaporates slowly can pile up past a layer. A metal complex's saddle is raised as its reactants are, and any other by the mean of its two sides. There are no hydrogen bonds between unlike species, so NH3 and H2O are hindered too much. In 5678 of our rev-vdW-DF2 calculations of a fragment or a saddle in a layer of another, made after this rule was chosen, the mean rise was 0.52 eV, and 0.80 eV by this rule, whose mean error was 0.50 eV (77% of the rises' mean size). 40% of those layers were of O, CO, Cl or F, and 75% on pure metals. A full layer can jam, since a step's products need their whole size in it, which can give a false lack of growth. Growth can be very sensitive to those sizes: making one residue 7% smaller cut one cycle's a hundredfold, and giving fragments that differ only in H their own sizes, in place of one, moved some onsets by over 200 K, in several functionals alike. The model also assumes that H crowds only H, that bare metal atoms crowd only each other, that a co-reactant's own O, N, halogen, Si, B, Al or Zn species crowd only each other (but for O beside a halide or oxide precursor), and that all the rest crowd each other. In DFT's layers those groups do crowd each other. The assumption stands in for a real layer's defects and for reactions on top of it, so the groups' amounts can add up to more than a real face holds. One further run has a single group."}, "checks_against_measurements": ["This model missed our pass mark against published processes (70% of each outcome right, and temperatures within 50 K, better than guessing their median and 75% in order). So did an earlier version, whose cases guided its changes. It ran at its own doses, on flat faces, and is fitted to no case, but wasn't built blind to any. Growth counted, self-limited or not, at any temperature that the paper tried, unless one foreign solid stayed favoured. The figures are rev-vdW-DF2's. Its new cases are too few for a pass. Of 6 processes that grew the metal, it grew it in 3, but all of those are just old cases with one more dose. In 6 that grew an oxide or a nitride, it grew no metal, but nothing else either. For 7 precursors, its temperatures of decomposition were a mean 219 K from the published ones (42% of the absolute temperature; +162 K with its sign), or 120 K (23%; +40 K) if their carbon can become graphite, against 85 K for guessing their median. Many of the published ones are only upper bounds, and one is disputed. On the old cases, which are no test of the changes, it grew the metal in 19 of the 24 that did (RPBE in 4, and rev-vdW-DF2 in 2 if every adsorbate crowds every other), and wrongly in 3 of the 11 that didn't. It was off by 78 K (16%; +58 K) in 18 lowest reported temperatures of growth, against 47 K for guessing, and by 267 K (50%; +255 K) in 8 of decomposition, or 126 K (24%; +37 K) with graphite, against 86 K. Temperatures outside 50 to 650 °C count as those ends, and without graphite 9 of the 15 precursors didn't decompose below 650 °C. Most of the processes that grew the metal burn the ligands of Ru, Rh or Ir, and none confirms the model's growth from a chloride, or of a silicide or an aluminide.", "The model also missed our pass mark on published processes for Co, Cu, Ni, Pt, W and four nitrides, with no silicide or aluminide among them. They were listed beforehand, but the model was then changed after runs on closely related cycles, and a few weren't calculated. In rev-vdW-DF2 it grew the metal in 13 of 15 that did (7 if every adsorbate crowds every other, and 4 in RPBE), though two of those were only a Cu precursor's own decomposition. The count stayed at 13 until more of nitrogen's steps were added, which made it 14, but that came after these results had been seen, so the gain is no test. It grew the metal in just 2 of 12 more that had been set aside as poorer tests. It grew a conducting nitride in 2 of 10 that did, and only from 450 °C. Of 28 that gave an oxide, another nitride or nothing, it wrongly grew the conductor in 11 (4 with that crowding), and nothing in 14. With O₂ or O₃ as the only co-reactant, all 12 processes of Co, Cu, Ni and W really gave oxides, but it gave the metal in 7. It was off by a mean 122 K (23% of the absolute temperature; +89 K with its sign) in 11 lowest reported temperatures of growth, most of all on the nitrides, against 79 K for guessing their median. In 11 temperatures of decomposition, many only bounds and none on Cu or Ni, it was off by 264 K (51%; +264 K), or 135 K (26%; +84 K) with graphite, against 66 K. Those figures count as 650 °C the 2 that didn't grow below that, and the 7 that didn't decompose (1 with graphite).", "Against the tabulated enthalpies of 26 whole reactions of 12 precursors (halides, carbonyls and RuO₄), for each molecule of precursor, the mean absolute error was 1.57 eV (47% of the mean size) in rev-vdW-DF2, 1.59 (47%) in r²SCAN+rVV10, 1.94 (57%) in optB88-vdW and 1.76 (52%) in RPBE. Every one was too far uphill in every method, so the methods' spread doesn't show this error. VASP repeated three of them in all but RPBE, and was a further 0.05 to 0.36 eV uphill (2% to 13% of the error). In rev-vdW-DF2, 93 differences between them of over 0.3 eV (5.1 on average) were 15% off, and 95% had the right sign. So rev-vdW-DF2 missed our pass mark (0.5 eV and 15%). For 3 that burn two precursors' ligands, the mean absolute error was 5.53 eV (8.9% of the mean size) in rev-vdW-DF2, 4.46 (7.1%) in r²SCAN+rVV10, 5.67 (9.1%) in optB88-vdW and 4.88 (7.8%) in RPBE. So rev-vdW-DF2 missed our pass mark (the same).", "Against 15 barriers of small molecules on Ru, Rh, Ir and NiAl, derived from measurements (three are those of functionals that match molecular beams, one of them RPBE), the mean absolute error was 0.41 eV (46% of the mean size) in rev-vdW-DF2, 0.50 (55%) in r²SCAN+rVV10, 0.35 (39%) in optB88-vdW and 0.16 (18%) in RPBE. On average rev-vdW-DF2 put the 7 from the gas 0.56 eV (77%) too low, the 5 splittings on the surface 0.29 eV (31%) too low and the 3 recombinations 0.28 eV (22%) too high. In rev-vdW-DF2, 29 differences between them of over 0.2 eV (0.87 on average) were 58% off, and 86% had the right sign. So rev-vdW-DF2 missed our pass mark (0.2 eV and 25%, with differences under 50% off and 85% right in sign). RPBE met it. Trends between faces are barely tested. No measured case had a halogen, a precursor or a large ligand, or was on Mo or a silicide.", "Against 9 binding energies of H, O and small molecules on Ru, Rh and Ir, derived from measurements, the mean absolute error was 0.33 eV (29% of the mean size) in rev-vdW-DF2, 0.49 (43%) in r²SCAN+rVV10, 0.33 (29%) in optB88-vdW and 0.29 (25%) in RPBE. In rev-vdW-DF2, all of them were too strong. RPBE's error is mostly that of NH₃ and two alkanes, which it binds too weakly or not at all. In rev-vdW-DF2, 7 differences between them of over 0.2 eV (0.61 on average) were 25% off, and 100% had the right sign. So rev-vdW-DF2 missed our pass mark (0.2 eV and 25%, with differences under 50% off and 85% right in sign). Trends between faces are barely tested. No measured case had a halogen, a precursor or a large ligand, or was on Mo or a compound."], "this_network": {"fragments": 68, "steps": {"with a saddle": 93, "with no saddle on their lowest proposed path": 7, "with an estimated top": 5, "dropped, since a fragment of theirs falls apart by itself": 3}, "layers": 13}, "how_steps_are_given": "All are for the bare face, and count from reactants that lie apart, so crowding changes them. A rate is the constant times each reactant's coverage, and a landing's is for one site at its dose's pressure. The lists of fastest steps rank only scissions, chosen transfers and desorption, and not additions or most other reverse steps, which may be faster.", "cycle": {"simulation": "rev-vdW-DF2's at 250 °C", "outcome": "self-limited growth, off the film's composition, with solid AlF3 favoured; a dose converts or removes nearly all of the main solid within reach, so the amounts may depend on that assumed depth", "its mean cycle's balance for each Ru atom, to two figures, without traces but with side reactions, which an endless supply of gas can make huge": "0.041 RuAl(s) + 0.86 [RuF5]2(g) + 0.17 RuF5(g) + 2.7 Al(CH3)2Cl(g) → 0.34 RuAl2(s) + 0.7 Ru(s) + 0.098 Al(CH3)2F(g) + 0.68 Al(CH3)Cl2(g) + 0.89 RuF4(g) + 0.21 Al(CH3)ClF(g) + 0.11 AlCl3(g) + 0.047 Al(CH3)F2(g) + 0.39 AlCl2F(g) + 0.5 AlHF2(g) + 0.31 C2H4(g) + 1.7 C2H2(g) + 1.2 H2(g) + 0.28 CH4(g) + 4.1 HF(g)", "doubt": "For its gases to leave at 250 °C, the model's crowding has to weaken their binding: C2H2's by at least 1.3 eV and RuF4's by at least 3.1 eV. On a real face they may stay, or react in another way.", "route": "One closed route along that cycle's net flows, for one unit of Ru. Others run beside it, so its net reaction needn't be the balance. On balance this route takes up no Al(CH3)2Cl.", "net": {"reaction": "1/2 [RuF5]2(g) + 5/2 H2(g) → Ru(s) + 5 HF(g)", "electronic energy, and free energy at 200, 300 and 400 °C with each gas at 1 bar, in eV": {"rev-vdW-DF2": [-3.47, -4.71, -5.02, -5.33], "r²SCAN+rVV10": [-2.96, -4.19, -4.51, -4.81], "optB88-vdW": [-3.06, -4.29, -4.6, -4.91], "RPBE": [-3.54, -4.77, -5.09, -5.39]}, "by_other_methods": {"about": "Enthalpy at 298 K, partly from measurement. The gases and the solid's free atoms are in each method, in Gaussians, with rev-vdW-DF2's vibrations. It has no spin–orbit coupling, whose lowering of a heavy atom would put deposition further downhill. No rate or simulation uses it. Against the tabulated enthalpies of 12 reductions of gaseous halides and oxides by H₂, the mean absolute error was 0.46 eV (20% of the mean size) in ωB97M-V, 0.55 (23%) in ωB97M(2) and 0.35 (15%) in CCSD(T). So ωB97M-V missed our pass mark (0.5 eV and 15%). On the 26 reactions by which the slabs' methods were checked, the mean absolute error was 0.72 eV (21% of the mean size) in ωB97M-V, 0.85 (25%) in ωB97M(2) and 0.32 (9.4%) in CCSD(T). On the 3 that burn ligands, the mean absolute error was 1.68 eV (2.7% of the mean size) in ωB97M-V, 1.68 (2.7%) in ωB97M(2) and 0.32 (2.1%) in CCSD(T) (on the 1 that gave a value). No scored case had Rh or Ir.", "enthalpy_at_25_°C_eV": {"ωB97M-V": -4.84, "ωB97M(2)": -4.51}}}, "doses": [{"dose": "RuF5", "sum": "1/2 [RuF5]2(g) → Ru(s) + 5 F*", "steps": [{"step": "[RuF5]2(g) → 2 RuF5*", "times": "1/2", "rev-vdW-DF2": [-9.0, 0.0, 3.6, 3.3, 1.7], "r²SCAN+rVV10": [-8.93, 0.0, 3.6, 3.6, 3.3], "optB88-vdW": [-9.42, 0.0, 3.6, 3.4, 2.2], "RPBE": [-6.4, 0.0, 0.9, -1.3, -2.8]}, {"step": "RuF5* → RuF4* + F*, with no saddle by assumption", "note": "Many starts of RuF5* fell apart as they relaxed on the learned potential PET-MAD, so the simulation lets it split and rejoin with no saddle, beside any path that has one. DFT didn't test that.", "reaction_energy_eV": {"rev-vdW-DF2": -1.02, "r²SCAN+rVV10": -0.94, "optB88-vdW": -1.07, "RPBE": -0.89}}, {"step": "RuF4* → RuF3* + F*", "rev-vdW-DF2": [-0.66, 0.47, 7.8, 8.7, 9.3], "r²SCAN+rVV10": [-0.59, 0.41, 8.4, 9.2, 9.7], "optB88-vdW": [-0.52, 0.52, 7.2, 8.2, 8.9], "RPBE": [-0.73, 0.46, 7.8, 8.7, 9.3], "bonds_at_the_saddle": "Ru–F 2.43 Å", "log10_prefactor": 12.8}, {"step": "RuF3* → RuF2* + F*", "note": "In DFT further bonds parted beyond its top.", "rev-vdW-DF2": [-0.23, 0.59, 7.8, 8.9, 9.6], "r²SCAN+rVV10": [-0.15, 0.65, 7.2, 8.4, 9.2], "optB88-vdW": [-0.28, 0.58, 7.9, 9.0, 9.7], "RPBE": [-0.05, 0.5, 8.8, 9.7, 10.4], "bonds_at_the_saddle": "Ru–F 2.80 Å", "log10_prefactor": 14.1}, {"step": "RuF2* → RuF* + F*", "rev-vdW-DF2": [-0.14, 0.64, 7.0, 8.2, 9.0], "r²SCAN+rVV10": [-0.02, 0.67, 6.7, 7.9, 8.8], "optB88-vdW": [-0.09, 0.62, 7.1, 8.3, 9.1], "RPBE": [-0.23, 0.59, 7.5, 8.6, 9.4], "bonds_at_the_saddle": "Ru–F 2.77 Å", "log10_prefactor": 13.8}, {"step": "RuF* → Ru* + F*", "rev-vdW-DF2": [0.22, 0.42, 8.0, 8.8, 9.3], "r²SCAN+rVV10": [0.26, 0.42, 8.0, 8.8, 9.3], "optB88-vdW": [0.17, 0.34, 8.8, 9.4, 9.9], "RPBE": [0.47, 0.55, 6.6, 7.6, 8.3], "bonds_at_the_saddle": "Ru–F 2.63 Å", "log10_prefactor": 12.4}, {"step": "Ru* → Ru(s)", "reaction_energy_eV": {"rev-vdW-DF2": -1.53, "r²SCAN+rVV10": -1.58, "optB88-vdW": -1.46, "RPBE": -1.42}}]}, {"dose": "H2", "sum": "5/2 H2(g) + 5 F* → 5 HF(g)", "steps": [{"step": "H2(g) → H2*", "times": "5/2", "rev-vdW-DF2": [-0.78, 0.0, 5.8, 5.7, 5.7], "r²SCAN+rVV10": [-0.94, 0.0, 5.8, 5.7, 5.7], "optB88-vdW": [-0.69, 0.0, 5.8, 5.7, 5.7], "RPBE": [-0.56, 0.0, 5.8, 5.7, 5.7]}, {"step": "H2* → 2 H*, with no saddle by assumption", "times": "5/2", "note": "Many starts of H2* fell apart as they relaxed on the learned potential PET-MAD, so the simulation lets it split and rejoin with no saddle, beside any path that has one. DFT didn't test that.", "reaction_energy_eV": {"rev-vdW-DF2": -0.52, "r²SCAN+rVV10": -0.66, "optB88-vdW": -0.5, "RPBE": -0.49}}, {"step": "F* + H* → HF*", "times": "5", "rev-vdW-DF2": [1.26, 1.45, -2.1, 0.6, 2.4], "r²SCAN+rVV10": [1.37, 1.59, -3.6, -0.7, 1.4], "optB88-vdW": [1.3, 1.5, -2.7, 0.1, 2.0], "RPBE": [0.98, 1.3, -0.5, 1.9, 3.6], "bonds_at_the_saddle": "F–H 1.11 Å", "log10_prefactor": 13.3}, {"step": "HF* → HF(g)", "times": "5", "rev-vdW-DF2": [0.26, 0.26, 11.3, 11.7, 11.9], "r²SCAN+rVV10": [0.34, 0.34, 10.5, 11.0, 11.4], "optB88-vdW": [0.28, 0.28, 11.2, 11.6, 11.9], "RPBE": [0.05, 0.05, 13.0, 13.1, 13.1], "log10_prefactor": 14.0}]}]}, "competing_reactions": {"fastest_steps_of_each_reactant_and_ligand": {"RuF5*": [{"step": "RuF5* + Al* → RuF4* + AlF*", "rev-vdW-DF2": [-2.07, 0.0, 13.0, 13.1, 13.1], "r²SCAN+rVV10": [-2.1, 0.05, 12.6, 12.6, 12.7], "optB88-vdW": [-2.1, 0.0, 13.0, 13.1, 13.1], "RPBE": [-2.24, 0.0, 13.0, 13.1, 13.1], "bonds_at_the_saddle": "Ru–F 2.32 Å, F–Al 2.28 Å", "log10_prefactor": 13.1}, {"step": "RuF5* → RuF4* + F*", "note": "In DFT further bonds parted beyond its top.", "rev-vdW-DF2": [-1.02, 0.1, 12.6, 12.7, 12.9], "r²SCAN+rVV10": [-0.94, 0.13, 12.2, 12.4, 12.6], "optB88-vdW": [-1.07, 0.08, 12.7, 12.9, 13.0], "RPBE": [-0.89, 0.04, 13.0, 13.1, 13.1], "bonds_at_the_saddle": "Ru–F 2.27 Å", "log10_prefactor": 13.6}, {"step": "RuF5* + Al(CH3)2* → Al(CH3)2F* + RuF4*", "rev-vdW-DF2": [-1.58, 0.2, 9.8, 10.2, 10.5], "r²SCAN+rVV10": [-1.54, 0.11, 10.8, 11.0, 11.1], "optB88-vdW": [-1.66, 0.25, 9.3, 9.7, 10.1], "RPBE": [-1.47, 0.28, 9.0, 9.5, 9.9], "bonds_at_the_saddle": "Ru–F 2.18 Å, Al–F 3.40 Å", "log10_prefactor": 11.9}, {"step": "RuF5* → RuF5(g)", "rev-vdW-DF2": [5.42, 5.42, -39.0, -29.1, -22.2], "r²SCAN+rVV10": [5.55, 5.55, -40.4, -30.3, -23.2], "optB88-vdW": [5.67, 5.67, -41.7, -31.3, -24.0], "RPBE": [3.82, 3.82, -22.0, -15.0, -10.2], "log10_prefactor": 18.6}], "Al(CH3)2Cl*": [{"step": "Al(CH3)2Cl* → Al(CH3)2* + Cl*", "note": "Its lowest proposed path had no saddle. Any further barrier is the height of a pose on that path over the lowest one.", "rev-vdW-DF2": [-0.09, 0.0, 13.0, 12.9, 12.8], "r²SCAN+rVV10": [-0.1, 0.0, 13.0, 13.1, 13.1], "optB88-vdW": [-0.02, 0.01, 12.5, 12.4, 12.4], "RPBE": [-0.02, 0.15, 11.0, 11.2, 11.4], "log10_prefactor": 12.9}, {"step": "Al(CH3)2Cl* → Al(CH3)Cl* + CH3*", "rev-vdW-DF2": [-0.22, 0.09, 11.9, 12.0, 12.1], "r²SCAN+rVV10": [-0.26, 0.11, 11.6, 11.8, 11.9], "optB88-vdW": [-0.12, 0.11, 11.6, 11.8, 11.9], "RPBE": [-0.16, 0.12, 11.5, 11.7, 11.8], "bonds_at_the_saddle": "Al–C 2.32 Å", "log10_prefactor": 12.8}, {"step": "RuF5* + Al(CH3)2Cl* → Al(CH3)2ClF* + RuF4*", "note": "Its top isn't a converged saddle, but is held where a learned potential's was. In DFT further bonds parted beyond its top.", "rev-vdW-DF2": [-1.24, 0.25, 9.1, 9.5, 9.9], "r²SCAN+rVV10": [-1.2, 0.18, 9.8, 10.2, 10.4], "optB88-vdW": [-1.2, 0.34, 8.2, 8.8, 9.2], "RPBE": [-0.96, 0.19, 9.8, 10.1, 10.4], "log10_prefactor": 11.8}, {"step": "Al(CH3)2Cl* → Al(CH3)2Cl(g)", "rev-vdW-DF2": [1.94, 1.94, -2.1, 1.4, 3.7], "r²SCAN+rVV10": [2.24, 2.24, -5.3, -1.3, 1.5], "optB88-vdW": [1.89, 1.89, -1.6, 1.8, 4.1], "RPBE": [0.85, 0.85, 9.5, 10.9, 11.9], "log10_prefactor": 18.4}], "H2*": [{"step": "H2* → 2 H*", "rev-vdW-DF2": [-0.52, 0.02, 13.0, 13.1, 13.1], "r²SCAN+rVV10": [-0.66, 0.01, 13.0, 13.1, 13.1], "optB88-vdW": [-0.5, 0.03, 13.0, 13.1, 13.1], "RPBE": [-0.49, 0.02, 13.0, 13.1, 13.1], "bonds_at_the_saddle": "H–H 1.18 Å"}, {"step": "H2* → H2(g)", "rev-vdW-DF2": [0.78, 0.78, 6.4, 7.8, 8.7], "r²SCAN+rVV10": [0.94, 0.94, 4.7, 6.4, 7.5], "optB88-vdW": [0.69, 0.69, 7.4, 8.6, 9.4], "RPBE": [0.56, 0.56, 8.7, 9.7, 10.4], "log10_prefactor": 14.7}, {"step": "H2* + F* → HF* + H*", "note": "Its top is the highest of several saddles.", "rev-vdW-DF2": [0.74, 1.01, 1.6, 3.6, 5.0], "r²SCAN+rVV10": [0.71, 1.13, 0.4, 2.6, 4.2], "optB88-vdW": [0.8, 1.05, 1.2, 3.3, 4.7], "RPBE": [0.48, 0.77, 4.2, 5.7, 6.8], "bonds_at_the_saddle": "H–H 1.62 Å, H–F 0.97 Å", "log10_prefactor": 12.5}], "CH3*": [{"step": "CH3* → CH2* + H*", "rev-vdW-DF2": [-0.27, 0.3, 10.8, 11.2, 11.5], "r²SCAN+rVV10": [-0.37, 0.31, 10.6, 11.1, 11.4], "optB88-vdW": [-0.24, 0.33, 10.4, 10.9, 11.2], "RPBE": [-0.24, 0.32, 10.6, 11.1, 11.4], "bonds_at_the_saddle": "C–H 1.59 Å", "log10_prefactor": 13.8}, {"step": "CH3* → CH3(g)", "rev-vdW-DF2": [2.2, 2.2, -6.2, -2.2, 0.5], "r²SCAN+rVV10": [2.17, 2.17, -5.8, -1.9, 0.8], "optB88-vdW": [2.08, 2.08, -4.8, -1.1, 1.5], "RPBE": [1.58, 1.58, 0.4, 3.2, 5.2], "log10_prefactor": 17.1}]}, "the_precursor_alone": {"gases_given_off_less_taken_up_per_nm2": {"RuF5(g)": -8.7, "RuF4(g)": 3.7, "AlF(g)": 2.6, "AlF3(g)": 0.56, "[RuF5]2(g)": -0.072}, "left_on_each_nm2": {"F*": 12, "AlF3*": 4.3}, "doubt": "On a real face they may stay, or react in another way.", "one_of_its_routes": "RuF5(g) → RuF4(g) + F*", "steps": [{"step": "RuF5(g) → RuF5*", "rev-vdW-DF2": [-5.42, 0.0, 1.9, 3.3, 3.7], "r²SCAN+rVV10": [-5.55, 0.0, 0.1, 2.0, 3.2], "optB88-vdW": [-5.67, 0.0, 1.5, 3.7], "RPBE": [-3.82, 0.0, 3.8, 3.7, 3.7]}, {"step": "RuF5* → RuF4* + F*, with no saddle by assumption", "values": "as above"}, {"step": "RuF4* → RuF4(g)", "rev-vdW-DF2": [5.24, 5.24, -36.2, -26.7, -20.0], "r²SCAN+rVV10": [5.11, 5.11, -34.9, -25.5, -19.0], "optB88-vdW": [5.46, 5.46, -38.6, -28.6, -21.7], "RPBE": [3.62, 3.62, -19.0, -12.4, -7.9], "log10_prefactor": 19.4}]}, "by_thermodynamics": {"RuF5": {"reaction": "10/3 RuAl(s) + [RuF5]2(g) → 10/3 AlF3(s) + 16/3 Ru(s)", "electronic energy, and free energy at 200, 300 and 400 °C with each gas at 1 bar, in eV": {"rev-vdW-DF2": [-24.64, -23.06, -22.75, -22.44], "r²SCAN+rVV10": [-25.3, -23.71, -23.4, -23.09], "optB88-vdW": [-25.5, -23.91, -23.61, -23.3], "RPBE": [-20.86, -19.27, -18.97, -18.65]}}, "Al(CH3)2Cl": {"reaction": "4/3 RuAl(s) + Al(CH3)2Cl(g) → 2/3 Ru2Al3(s) + 1/3 AlCl3(s) + 1/2 C(s) + 3/2 CH4(g)", "electronic energy, and free energy at 200, 300 and 400 °C with each gas at 1 bar, in eV": {"rev-vdW-DF2": [-1.63, -1.45, -1.41, -1.38], "r²SCAN+rVV10": [-1.81, -1.62, -1.59, -1.55], "optB88-vdW": [-1.58, -1.39, -1.36, -1.32], "RPBE": [-1.16, -0.98, -0.95, -0.91]}}, "H2": "none"}}, "simulated_growth": {"about": "Simulated every 25 °C. Growth is the metal's atoms a nm² in the last cycle, and counts from 0.15. That deposit may then still be changing, by tenfold or more. What one reactant deposits otherwise is named at about that share, and etching is a net loss of the metal. Such rates assume an endless supply of gas. Self-limited growth needn't be saturated, since the cycle may clear the residues that stop a reactant by itself. A window is where growth is self-limited, the metal's share of the deposit is within 9 at.% of the film's, the precursor doesn't go on depositing with its residues, and no foreign solid is named. One is named only if it's favoured at the end of every dose (in unlimited growth, of the precursor's), among the elements and the incomplete set of compounds, nearly all binary, that were calculated. The face also has to hold over one atom a nm² of each of its foreign elements, even if only in whole ligands, so a solid may be favoured within a window too. Of several, the one that gains most for each of its atoms is named, though another may be more stable. Where the cycles swing, and no solid passes that test in all of them, one that passes it in over half of them is named. All four functionals put every checked deposition from a halide, a carbonyl or RuO4 too far uphill, by about half of its enthalpy's mean size, so a lack of growth, or etching, may be false even where they agree.", "doubt": "No calculated solid limits how fast AlHF2 can leave, so that volatility is assumed. That rate is an upper bound, and the pressure can be several powers of ten off, so any etching, onset or end of growth there is unsure. Such swings need the model's uniform layer, and may not be real.", "rev-vdW-DF2": {"outcomes": {"50 °C": "no growth of RuAl", "75 to 125 °C": "self-limited growth, off the film's composition, with solid AlF3 favoured", "150 °C": "no growth of RuAl, with solid AlF3 favoured", "175 to 200 °C": "self-limited growth, off the film's composition, with solid AlF3 favoured", "225 to 250 °C": "self-limited growth, off the film's composition, with solid AlF3 favoured; a dose converts or removes nearly all of the main solid within reach, so the amounts may depend on that assumed depth", "275 to 300 °C": "self-limited growth, with solid AlF3 favoured; a dose converts or removes nearly all of the main solid within reach, so the amounts may depend on that assumed depth", "325 to 650 °C": "self-limited growth, off the film's composition; a dose converts or removes nearly all of the main solid within reach, so the amounts may depend on that assumed depth"}, "°C": [100, 150, 250, 350], "Ru in a cycle": [0.078, 1.2, 3.2, 3.9, 4.8, 5.3], "Al in a cycle": [0, 0, 0, 2.0, 4.5, 9.7, 11], "Ru from the precursor alone": [0, 0, 0, 0, 0, 0, 0], "where_the_layer_swings_from_cycle_to_cycle_so_that_the_last_ones'_mean_is_given": "225 to 300 °C", "at_50_°C_where_the_cycles_give_no_growth": {"left_on_each_nm2": {"H*": 7.9, "RuF3*": 4.2, "AlF3*": 3.7, "Al(CH3)2*": 0.34}}}, "r²SCAN+rVV10": {"°C": [100, 150, 250, 350], "Al in a cycle": [0, 0, 0, 0, 0, 0.0081, 2.6], "Ru from the precursor alone": [0, 0, 0, 0, 0, 0, 0], "still_changing_in_the_last_cycle": "300 °C", "where_the_layer_swings_from_cycle_to_cycle_so_that_the_last_ones'_mean_is_given": "325 and 375 to 475 °C", "at_125_°C_where_the_cycles_give_no_growth": {"left_on_each_nm2": {"H*": 7.9, "AlF3*": 4.8}, "most_limiting_step": "F* + H* → HF*, in the dose and purge of RuF5. Its barrier on the bare face is 1.59 eV. Made ten times faster both ways, it raises the growth a few cycles later from 0.11 to 0.38, the most of 7 tried that pile up no residue."}}, "optB88-vdW": {"outcomes": {"50 °C": "no growth of RuAl", "75 to 225 °C": "self-limited growth, off the film's composition, with solid AlF3 favoured", "250 °C": "self-limited growth, off the film's composition, with solid AlF3 favoured; a dose converts or removes nearly all of the main solid within reach, so the amounts may depend on that assumed depth", "275 to 300 °C": "self-limited growth, with solid AlF3 favoured; a dose converts or removes nearly all of the main solid within reach, so the amounts may depend on that assumed depth", "325 to 350 °C": "self-limited growth, off the film's composition; a dose converts or removes nearly all of the main solid within reach, so the amounts may depend on that assumed depth", "375 to 400 °C": "self-limited growth, off the film's composition, with solid AlF3 favoured; a dose converts or removes nearly all of the main solid within reach, so the amounts may depend on that assumed depth", "425 to 650 °C": "self-limited growth, off the film's composition, with solid C favoured; a dose converts or removes nearly all of the main solid within reach, so the amounts may depend on that assumed depth"}, "°C": [100, 150, 250, 350], "Ru in a cycle": [1.7, 0.7, 0.23, 1.6, 3.6, 5.4, 4.6], "Al in a cycle": [0, 0, 0, 0.55, 5.0, 11, 8.8], "Ru from the precursor alone": [0, 0, 0, 0, 0, 0, 0], "at_50_°C_where_the_cycles_give_no_growth": {"left_on_each_nm2": {"H*": 7.9, "RuF3*": 4.2, "AlF3*": 2.3, "AlH2F*": 1.3}}}, "RPBE": {"°C": [100, 150, 250, 350], "Ru in a cycle": [0.028, 0.86, 1.3, 15, 15], "Al in a cycle": [0, 0, 0], "Ru from the precursor alone": [0, 0, 0, 0, 0, 0, 0], "at_100_°C_where_the_cycles_give_no_growth": {"left_on_each_nm2": {"Cl*": 7.5, "F*": 7.1, "H*": 0.22}, "most_limiting_step": "H2* + F* → HF* + H*, in the dose and purge of H2. Its barrier on the bare face is 0.77 eV. Made ten times faster both ways, it raises the growth a few cycles later from 0.028 to 0.17, the most of 19 tried that pile up no residue."}}, "rev-vdW-DF2, if every adsorbate crowds every other": {"50 to 225 °C": "no growth of RuAl, with solid AlF3 favoured", "250 to 300 °C": "self-limited growth, off the film's composition, with solid AlF3 favoured", "325 to 350 °C": "self-limited growth, off the film's composition", "375 to 400 °C": "self-limited growth, off the film's composition; a dose converts or removes nearly all of the main solid within reach, so the amounts may depend on that assumed depth", "425 °C": "self-limited growth, with solid C favoured", "450 to 650 °C": "self-limited growth, off the film's composition"}, "rev-vdW-DF2, if a metal atom can join or leave the film with one halogen, as at a kink": {"50 °C": "no growth of RuAl", "75 to 125 °C": "self-limited growth, off the film's composition, with solid AlF3 favoured", "150 °C": "no growth of RuAl, with solid AlF3 favoured", "175 to 200 °C": "self-limited growth, off the film's composition, with solid AlF3 favoured", "225 to 250 °C": "self-limited growth, off the film's composition, with solid AlF3 favoured; a dose converts or removes nearly all of the main solid within reach, so the amounts may depend on that assumed depth", "275 to 300 °C": "self-limited growth, with solid AlF3 favoured; a dose converts or removes nearly all of the main solid within reach, so the amounts may depend on that assumed depth", "325 to 650 °C": "self-limited growth, off the film's composition; a dose converts or removes nearly all of the main solid within reach, so the amounts may depend on that assumed depth"}}, "one_simulated_cycle": {"about": "The mean of the last 36 of the 100 cycles, which swing, of rev-vdW-DF2's simulation at 250 °C, on each nm². Only the largest amounts are given.", "doses": [{"dose": "RuF5", "gases_given_off_less_taken_up": {"RuF4(g)": 2.9, "[RuF5]2(g)": -2.8, "RuF5(g)": -0.54, "AlCl2F(g)": 0.31, "AlHF2(g)": 0.028, "HF(g)": 0.018, "[RuF5]3(g)": -0.0095}, "left_after_its_purge": {"F*": 12, "AlF3*": 4.8, "Al*": 0.67, "C2*": 0.12, "Cl*": 0.065}, "change_in_solids": {"RuAl(s)": 2.0, "Ru(s)": 1.7, "RuAl2(s)": -0.41}}, {"dose": "Al(CH3)2Cl", "gases_given_off_less_taken_up": {"H2(g)": 13, "Al(CH3)2Cl(g)": -8.6, "C2H2(g)": 5.4, "Al(CH3)Cl2(g)": 2.2, "AlCl2F(g)": 0.95, "Al(CH3)ClF(g)": 0.68, "C2H4(g)": 0.68}, "left_after_its_purge": {"F*": 10, "AlF3*": 4.4, "Al*": 1.3, "C2*": 0.62, "AlCl*": 0.62, "CHC*": 0.14}, "change_in_solids": {"Ru(s)": -1.5, "RuAl2(s)": 1.5}}, {"dose": "H2", "gases_given_off_less_taken_up": {"HF(g)": 13, "H2(g)": -9.2, "AlHF2(g)": 1.6, "CH4(g)": 0.73, "C2H4(g)": 0.32, "HCl(g)": 0.0073}, "left_after_its_purge": {"AlF*": 4.2, "AlF2*": 0.92, "Al*": 0.67, "AlCl*": 0.63, "AlF3*": 0.5, "C*": 0.24}, "change_in_solids": {"Ru(s)": 2.1, "RuAl(s)": -2.1}}]}, "simulated_window_up_to_400_°C": {"rev-vdW-DF2": "none", "r²SCAN+rVV10": "375 to 400 °C", "optB88-vdW": "none", "RPBE": "none", "agreement": "The functionals disagree on whether there is one.", "rev-vdW-DF2, if every adsorbate crowds every other": "none", "rev-vdW-DF2, if a metal atom can join or leave the film with one halogen, as at a kink": "none", "self-limited growth, without the window's other conditions": {"r²SCAN+rVV10": "150 to 400 °C", "optB88-vdW": "75 to 400 °C", "RPBE": "125 to 400 °C"}}}